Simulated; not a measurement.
{"formula": "Cu2Fe3Nb(PO4)6", "space_group": "P1", "property": "Bader charges", "method": {"name": "r²SCAN+U (U = 3 eV on Cu and 2.5 eV on Fe), with Bader's analysis of the density", "program": "our DFT code", "known_error": "In our tests on over 100 crystals, our DFT code's and VASP's mean charges of an element differed by 0.01 e in the median, and by about 0.3 e at most, in perchlorates, where our DFT code's match a calculation with all the electrons."}, "notes": ["Sites are numbered by element in the order of the structure's list, and are given only where an element's atoms differ by 0.05 e or more.", "A Bader charge is not an oxidation state: in a salt it's usually smaller, and in an alloy it also counts how the atoms share the space.", "Our own script averages the atoms' charges, and gives any maximum of the density on a bond between two like atoms of a non-metal or metalloid to those atoms.", "The remaining notes are on the crystal's structure and ground state.", "In our tests on ten oxides and oxychlorides of divalent Cu, the gap in r²SCAN with a U missed measured ones by 0.4 eV on average, and was from 1.0 too narrow to 0.4 too wide.", "r²SCAN+U can choose the wrong magnetic order, or give one to a crystal that really has none.", "Where Cu is beyond divalent, the gap and the moments can be false: r²SCAN with a U gave both to LaCuO₃, whose films are paramagnetic metals (Wang et al., arXiv:2504.07369, 2025).", "With a U, an order of the d orbitals can distort a crystal far more than it really does."], "caution": "The crystal's structure or ground state is in some doubt; see the notes after the results.", "values": {"mean_charges_e": {"Cu": 1.38, "Fe": 2.07, "Nb": 2.98, "P": 3.9, "O": -1.47}, "charges_of_unlike_sites_e": {"O1": -1.39, "O2": -1.45, "O3": -1.5, "O4": -1.5, "O5": -1.4, "O6": -1.43, "O7": -1.48, "O8": -1.5, "O9": -1.39, "O10": -1.47, "O11": -1.5, "O12": -1.5, "O13": -1.5, "O14": -1.5, "O15": -1.46, "O16": -1.5, "O17": -1.5, "O18": -1.49, "O19": -1.46, "O20": -1.5, "O21": -1.5, "O22": -1.43, "O23": -1.48, "O24": -1.5}, "mean_basin_volumes_Å3": {"Cu": 10.6, "Fe": 7.5, "Nb": 9.0, "P": 2.8, "O": 15.2}}, "structure": {"cell": {"a": 8.345, "b": 8.363, "c": 8.603, "alpha": 118.16, "beta": 92.19, "gamma": 118.26}, "sites": [["Cu", "1a", 0, 0, 0], ["Cu", "1a", 0.4913, 0.9805, 0.4847], ["Fe", "1a", 0.3524, 0.2696, 0.6357], ["Fe", "1a", 0.6343, 0.6912, 0.3359], ["Fe", "1a", 0.8497, 0.2736, 0.1362], ["Nb", "1a", 0.1345, 0.6926, 0.8382], ["P", "1a", 0.0377, 0.7755, 0.2388], ["P", "1a", 0.2524, 0.5004, 0.4479], ["P", "1a", 0.4405, 0.199, 0.9547], ["P", "1a", 0.558, 0.7694, 0.0222], ["P", "1a", 0.7312, 0.4487, 0.5112], ["P", "1a", 0.9471, 0.1759, 0.7332], ["O", "1a", 0.0069, 0.4142, 0.8043], ["O", "1a", 0.0589, 0.8159, 0.0754], ["O", "1a", 0.0948, 0.3227, 0.2573], ["O", "1a", 0.104, 0.1527, 0.6682], ["O", "1a", 0.1785, 0.6128, 0.6027], ["O", "1a", 0.2325, 0.0091, 0.9263], ["O", "1a", 0.2339, 0.944, 0.399], ["O", "1a", 0.3234, 0.3973, 0.5092], ["O", "1a", 0.3866, 0.7807, 0.9564], ["O", "1a", 0.411, 0.6896, 0.4398], ["O", "1a", 0.4319, 0.1579, 0.7613], ["O", "1a", 0.4612, 0.4068, 0.1019], ["O", "1a", 0.5225, 0.5549, 0.872], ["O", "1a", 0.5537, 0.8062, 0.2123], ["O", "1a", 0.5726, 0.2723, 0.5333], ["O", "1a", 0.5933, 0.1722, 0.0155], ["O", "1a", 0.6707, 0.5698, 0.4659], ["O", "1a", 0.7519, 0.0216, 0.5753], ["O", "1a", 0.7536, 0.9538, 0.0444], ["O", "1a", 0.8095, 0.3405, 0.3726], ["O", "1a", 0.8791, 0.8034, 0.2954], ["O", "1a", 0.8901, 0.6263, 0.7104], ["O", "1a", 0.9341, 0.1483, 0.8976], ["O", "1a", 0.991, 0.549, 0.1627]], "relaxed_in": "r²SCAN+U (U = 3 eV on Cu and 2.5 eV on Fe)", "starting_structure": "a calculated one from the Materials Project"}, "ground_state": {"method": "r²SCAN+U", "program": "our DFT code", "energy_above_hull_meV_per_atom": 41, "magnetic_order": "ferrimagnetic"}, "notes_on_the_results": {"notes": ["The remaining notes are on the crystal's structure and ground state.", "The crystal's relaxation began in space group R3 with 36 atoms in the primitive cell, and didn't keep that symmetry."]}, "run_times": {"this_property": ["Our DFT code, r²SCAN+U single point with Bader charges (36 atoms, 144 k-points, spin-polarised): 5.1 min on 16 vCPUs (AMD EPYC)."]}}